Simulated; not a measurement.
{"formula": "Ba2U2O7", "space_group": "Imma", "property": "lattice thermal conductivity", "of": {"temperature_K": 600}, "method": {"name": "the phonons' Boltzmann equation with three-phonon, four-phonon and isotope scattering but none by spins, and wave-like tunnelling between branches, on forces from r²SCAN+U", "program": "The DFT code, phono3py 4.13 and FourPhonon 1.3, with our own scripts for the force constants", "known_error": "In our tests near 300 K, some in PBEsol, crystals that were too anharmonic for this method or had imaginary modes came out at 0.3 to 4 times the measured value."}, "notes": ["The crystal is taken as perfectly ordered, and any mixing of its elements on one kind of site, as in a solid solution, would usually lower the conductivity, and greatly if their masses differ widely.", "The forces are those of the ferrimagnetic state that was calculated, at 0 K. Heat that the spins carry is left out, and so is their scattering of phonons. That scattering would lower the lattice's part, above all where the spins are disordered. In our test at 300 K, MnF₂, MnO and MnTe, and NiO and Fe₂O₃ with a U, came out at 0.7 to 1.4 times their measured conductivities, but Cr₂O₃ at 3.4 times.", "An element's sites are numbered in the order in which the structure lists them.", "Wavevectors q are in the reciprocal axes of the conventional cell. After ≡ comes the shortest equivalent one.", "The vibrations are calculated without spin–orbit coupling, which can shift them with such heavy atoms.", "The remaining notes are on the crystal's structure and ground state.", "The ground state's moments on uranium are the spins alone, without the orbital moments that spin–orbit coupling brings. The real moments on uranium, and their order, may be quite different, or they may vanish.", "In our tests on UO₂, CeO₂ and CeF₃, the gap in r²SCAN+U was about 1 to 3 eV too narrow (against the measured gaps in Chen and Kaltsoyannis, J. Phys. Chem. C 126, 11426, 2022; Lukens et al., Chemical Science, 2023; and Itoh et al., Journal of Luminescence, 2009).", "With spin–orbit coupling a gap in r²SCAN+U is usually too narrow, so it needn't be nearer the real one than the gap without.", "r²SCAN+U can choose the wrong magnetic order, or give one to a crystal that really has none."], "caution": "Some of these results are doubtful; see the notes after them.", "structure": {"cell": {"a": 8.188, "b": 11.339, "c": 8.224}, "sites": [["Ba", "4a", 0, 0, 0], ["Ba", "4c", 0.25, 0.25, 0.25], ["U", "4b", 0, 0, 0.5], ["U", "4d", 0.25, 0.25, 0.75], ["O", "4e", 0, 0.25, 0.8391], ["O", "8h", 0, 0.0933, 0.2844], ["O", "16j", 0.2046, 0.119, 0.567]], "relaxed_in": "r²SCAN+U (U = 1 eV on uranium)", "starting_structure": "a calculated one from the Materials Project"}, "values": {"conductivity_W_per_m_K": null}, "ground_state": {"method": "r²SCAN+U", "program": "dft", "energy_above_hull_meV_per_atom": 0, "magnetic_order": "ferrimagnetic", "kind_of_order_is_decided_in_this_method": false}, "notes_on_the_results": {"notes": ["The conductivity isn't settled, since at 600 K the calculated widths of its phonons are on average 11.0% of their frequencies, and we trust this perturbation theory only up to 8%. The fitted force constants give no imaginary phonon.", "The solution itself came to 1.14 W/(m K), as a mean over directions. That and the figures below may be far off, and count as no values. In our tests, crystals that were too anharmonic mostly came out at 0.4 to 0.9 times their measured conductivities, but CuI at 4 times. The force constants were fitted to the forces in 64 randomly displaced supercells, with Born charges found by perturbation theory with PBEsol+U, on the crystal as relaxed in that, with a U of 4 eV on uranium.", "By direction, the solution came to 1.13 W/(m K) along a, 1.17 along b and 1.12 along c.", "The heat capacity is 2.28 MJ/(m³ K). In displacements as large as classical thermal motion's, the cubic forces are 21% of the harmonic ones. The strongest bonds set that figure, which says little of a loosely held atom. Over all the modes, most of which carry little heat, the phonons' widths are on average 11.0% of their frequencies. Four-phonon collisions make 22% of the scattering of those that carry the heat.", "Half of the heat is carried by phonons below 76 cm⁻¹, and nine tenths below 465, in a spectrum that reaches 739. Half is carried by free paths of over 1.1 nm, in modes that hold 2.9% of the heat capacity. Half is carried by phonons that are faster than 2.2 km/s, and half by those that live longer than 0.74 ps. These medians follow whichever modes still carry the heat, so more scattering can raise them.", "By frequency, in steps of 100 cm⁻¹ from zero, the shares of the heat are 56, 9, 8, 8, 10 and 7%, with 2% above 600. By branch, counted from the lowest at each wavevector, the first 6 carry 19, 20, 2, 2, 2 and 2%, and the other 60 together 54%.", "These are the 8 modes with the largest shares of the heat on this mesh of 250 wavevectors, each with its number of equivalent wavevectors, its frequency, speed and lifetime, and their joint share: branch 2 at q = (1/5, 1/5, 0), ×4, 24 cm⁻¹, 2.4 km/s, 14 ps, 4.1%; branch 1 at q = (0, 0, 1/5), ×2, 19 cm⁻¹, 2.3 km/s, 22 ps, 3.8%; branch 2 at q = (0, 1/5, 0), ×2, 18 cm⁻¹, 3.0 km/s, 21 ps, 3.8%; branch 2 at q = (0, 1/5, 1/5), ×4, 25 cm⁻¹, 2.5 km/s, 11 ps, 3.6%; branch 1 at q = (1/5, 0, 0), ×2, 19 cm⁻¹, 2.2 km/s, 16 ps, 2.6%; branch 2 at q = (0, 0, 1/5), ×2, 22 cm⁻¹, 2.6 km/s, 9.8 ps, 2.2%; branch 1 at q = (0, 1/5, 1/5), ×4, 24 cm⁻¹, 2.2 km/s, 8.4 ps, 2.1%; branch 1 at q = (1/5, 1/5, 0), ×4, 24 cm⁻¹, 2.2 km/s, 7.9 ps, 1.9%. The modes nearest Γ also stand for the longer waves that the mesh misses, so their shares, and those of the lowest frequencies, depend on the mesh. The four-phonon rates are sampled at random, so the lifetime and share of a mode that is scattered mostly that way can be far off.", "It would be 25% higher without four-phonon scattering, the same with one isotope of each element, and the same by relaxation times. Tunnelling between modes gives 52% of it, or 0.60 W/(m K), which is left out of the shares of the heat above. Our own correction for the longest sound waves, which phono3py's mesh samples poorly, gives 6% of the conductivity. In grains of 100 nm, whose walls scatter every phonon, it is 1.09 W/(m K), or 96% as much. That includes 0.60 W/(m K) of tunnelling, which was calculated again with the walls' scattering added to the modes' widths. Of the heat in those grains, tunnelling aside, half is carried below 92 cm⁻¹ and nine tenths below 495, and the lowest three branches carry 35%. With tunnelling, the conductivity within such a grain is 1.08 W/(m K) along a, 1.11 along b and 1.07 along c. Tunnelling isn't calculated again for the mean values without four-phonon scattering and with one isotope of each element, but is held at 0.60 W/(m K).", "By the fitted force constants, the lowest optical mode at Γ is 41 cm⁻¹, with 90% of its kinetic energy on Ba (54% on Ba2 and 36% on Ba1); and the lowest mode of the waves that double the cell, at the zone-boundary point q = (0, 0, 1) ≡ (0, 1, 0), is 40 cm⁻¹, moving the atoms mostly along b, with 65% of its kinetic energy on Ba (65% on Ba1) and 26% on O (19% on O1). Under 40 cm⁻¹ the fit can be off by tens of cm⁻¹, and can hide a weak instability. A mode can be low because its atoms are heavy, so these shares needn't show which atom is held most loosely.", "At 600 K its phonons are strongly damped. Heat then also shifts their frequencies, which is left out, and can change the value by a third or more.", "A separate calculation of its harmonic spectrum, by frozen waves, found no imaginary mode at its own wavevectors.", "The remaining notes are on the crystal's structure and ground state.", "The magnetic order is undecided, since the lowest states are too close to rank with confidence. Its opposed U moments are equal, as in an antiferromagnet, and it counts as ferrimagnetic only because no symmetry relates their sites."]}, "run_times": {"this_property": ["Drawing of randomly displaced supercells: 2 s on 4 vCPUs (Intel Xeon).", "r²SCAN+U single point, 68 runs (spin-polarised): from 97 s (66 atoms, 4 k-points) to 15 min (110 atoms, 2×2×2 k-mesh) on 16 vCPUs (AMD EPYC), summing to 4.7 h.", "PBEsol+U single point, 4 runs (22 atoms, spin-polarised): from 25 s (16 k-points, light settings) to 57 s (3×3×3 k-mesh) on 4 vCPUs (AMD EPYC), summing to 2.6 min.", "PBEsol+U single point (22 atoms, 5×5×5 k-mesh, spin-polarised): 49 s on 16 vCPUs (AMD EPYC).", "PBEsol+U search for the lowest filling of the orbitals, 2 runs (22 atoms, 2×2×2 k-mesh, spin-polarised, light settings): 23 to 25 s each on 4 vCPUs (AMD EPYC).", "PBEsol+U relaxation (22 atoms, 3×3×3 k-mesh, spin-polarised, 8 steps): 92 s on 16 vCPUs (Intel Xeon).", "PBEsol+U single point with band energies, 2 runs (22 atoms, 5×5×5 k-mesh, spin-polarised): 53 s (bands at 4 k-points) and 58 s (bands at 55 k-points) on 16 vCPUs (AMD EPYC).", "PBEsol+U DFPT permittivity and Born charges with their ground state (22 atoms, 3×3×3 k-mesh, spin-polarised): 2.9 min on 16 vCPUs (AMD EPYC).", "phono3py and FourPhonon, phonon Boltzmann transport with three-phonon scattering and randomly sampled four-phonon processes, after a fit of force constants to given forces (22 atoms, 250 three-phonon q-points): 5.4 min on 16 vCPUs (Intel Xeon).", "Together these used 80 vCPU-hours."]}}